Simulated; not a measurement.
{"reaction": "GaH2(OEt) → GaH2 + OEt", "what": "Loss of OEt from ethoxodihydridogallium as a radical, in the gas", "ligands": {"OEt": "ethoxo"}, "about": "Each species is calculated as one uncharged molecule in vacuum, in its lowest form found, whatever its form in a real solid, liquid or vapour. Molecules are chosen to fill series, and some have never been made.", "series": ["Loss of OEt from MH2(OEt) as a radical, in the gas", "Loss of X from GaH2X as a radical, in the gas", "Loss of OEt from Ga(OEt)Z2 as a radical, in the gas"], "method": {"program": "The DFT code, in Gaussian basis sets, with all electrons and scalar relativity (X2C).", "structures": "Shapes, conformers and spins were searched with the learned potential OrbMol-v2. The lowest few of each spin were then relaxed in PBE0-D3(BJ), which also gave the harmonic vibrations. That used x2c-TZVPPall on C and H, and the energies' basis on other atoms.", "energies": "Single points on those structures, each with a search for lower electronic states, in x2c-TZVPPall (quadruple zeta from K on) with added diffuse functions, and with no counterpoise correction. Open shells are unrestricted, and so is a singlet where that lowers it. Each species has the spin that is lowest in ωB97M-V, which is the main method. ωB97M(2) is a double hybrid.", "CCSD(T)": "On restricted Hartree–Fock orbitals, in x2c-TZVPPall, plus MP2's change on going to x2c-QZVPPall with added diffuse functions. Hf to Hg instead have cc-pwCVTZ-PP and cc-pwCVQZ-PP, with core potentials. The valence is correlated, with any shells just under it, and the rest is frozen. It isn't extrapolated to a complete basis.", "thermal_terms": "An ideal gas at 1 bar, of rigid rotors with PBE0-D3(BJ)'s unscaled harmonic vibrations. The entropy of modes under about 100 cm⁻¹ is damped by Grimme's formula. Only one conformer counts, so entropies and free energies of floppy molecules are rough. All the methods share these terms, and the spin–orbit shift.", "charges_and_bond_orders": "Intrinsic charges and spin populations come from the DFT code's own form of intrinsic atomic orbitals, and bond orders are Wiberg–Mayer indices in similar orbitals.", "spin_orbit_coupling": "Only degenerate radicals' first-order lowering is counted, from their PBE0 orbitals, or for a free atom from the DFT code's built-in PBE atom."}, "check_against_measurements": "This reaction counts as unchecked, as the check had too few cases like it. On 36 measured main-group bond enthalpies (nearly all to H, halogens or alkyls, and none of them to Ga or In), ωB97M-V is off by a mean of 10 kJ/mol (3.1%), and passes the marks that were set beforehand.", "check_of_the_search": "Of 139 random reactions that were searched again, with 2.5 times the effort and other random starts, 0 of 263 species and 2 of 32 saddles came out over 4 kJ/mol lower. The largest fall in a barrier was 41 kJ/mol (13%). The reaction enthalpies moved by a mean of 0.1 kJ/mol (0.04%). That leaves out 1 whose repeat hadn't ended.", "products_less_reactants": {"enthalpy_at_298_K_kJ_per_mol": {"ωB97M-V": 385.8, "PBE0-D3(BJ)": 371.5, "r²SCAN-D4": 370.9, "ωB97M(2)": 399.9, "CCSD(T)": 405.1}, "agreement": "The 5 values agree on its sign. They span 34 kJ/mol, or 9% of ωB97M-V's.", "its_parts_kJ_per_mol": {"ωB97M-V electronic energy": 404.8, "spin–orbit shift": 0.0, "PBE0-D3(BJ) zero-point energy": -24.1, "heating to 298 K": 5.1}, "PBE0-D3(BJ)_entropy_at_298_K_J_per_mol_K": 167, "ωB97M-V_Gibbs_energy_at_1_bar_kJ_per_mol": {"298 K": 336, "500 K": 301, "700 K": 267}, "D3(BJ)_dispersion's_part_of_PBE0's_value_kJ_per_mol": 5.6}, "the_broken_bond_in_PBE0-D3(BJ)": {"ligand": "OEt", "distances_Å": {"Ga–O": 1.776}, "bond_order": 0.9, "relaxed_force_constant_N_per_m": 369, "ligand's_intrinsic_charge_e": -0.42, "ligand's_Bader_charge_e": -0.64, "electronic_energy_to_part_the_unrelaxed_fragments_kJ_per_mol": 401, "their_relaxation_afterwards_kJ_per_mol": {"the rest": -4, "the ligand": -7}}, "ceilings_on_the_rate": {"method": "A rough ceiling, as no path was searched: the equilibrium constant, times the rate at which the two products would rejoin if every collision of hard spheres 5 Å across did so, and at most kT/h. A barrier to rejoining, a change of spin or the need to line up makes the real rate lower, perhaps by powers of ten. It's the forward rate alone, in the high-pressure limit, so a small molecule at a reactor's pressure can be far slower, and a surface far faster. The rates aren't checked against measurements, and an error of 10 kJ/mol changes one 8-fold at 300 °C. The methods share their entropies, whose error can be tenfold too, and isn't in the spread.", "200 °C": {"log10_of_the_rate_per_s": {"ωB97M-V": -23.9, "PBE0-D3(BJ)": -22.3, "r²SCAN-D4": -22.3, "ωB97M(2)": -25.5, "CCSD(T)": -26.0}, "spread_across_methods_in_powers_of_ten": 3.8, "in_ωB97M-V": {"set_by": "the products' parting", "ΔH_kJ_per_mol": 386, "log10_of_the_prefactor_of_exp(−ΔH/RT)_per_s": 18.7}}, "300 °C": {"log10_of_the_rate_per_s": {"ωB97M-V": -16.5, "PBE0-D3(BJ)": -15.2, "r²SCAN-D4": -15.1, "ωB97M(2)": -17.8, "CCSD(T)": -18.3}, "spread_across_methods_in_powers_of_ten": 3.1, "in_ωB97M-V": {"set_by": "the products' parting", "ΔH_kJ_per_mol": 385, "log10_of_the_prefactor_of_exp(−ΔH/RT)_per_s": 18.6}}, "400 °C": {"log10_of_the_rate_per_s": {"ωB97M-V": -11.3, "PBE0-D3(BJ)": -10.2, "r²SCAN-D4": -10.1, "ωB97M(2)": -12.4, "CCSD(T)": -12.8}, "spread_across_methods_in_powers_of_ten": 2.6, "in_ωB97M-V": {"set_by": "the products' parting", "ΔH_kJ_per_mol": 385, "log10_of_the_prefactor_of_exp(−ΔH/RT)_per_s": 18.5}}}, "species": [{"species": "GaH2(OEt)", "name": "ethoxodihydridogallium", "formula": "C2H7GaO", "spin": "singlet", "starts_relaxed": {"by the learned potential": 32, "by DFT, until clearly higher": 2}, "in_PBE0-D3(BJ)": {"bonds_to_the_centre": [{"ligand": "H", "count": 1, "distances_Å": {"Ga–H": 1.55}, "bond_order": 0.91, "relaxed_force_constant_N_per_m": 230, "ligand's_intrinsic_charge_e": -0.17}, {"ligand": "H", "count": 1, "distances_Å": {"Ga–H": 1.539}, "bond_order": 0.94, "relaxed_force_constant_N_per_m": 242, "ligand's_intrinsic_charge_e": -0.15}, {"ligand": "OEt", "count": 1, "distances_Å": {"Ga–O": 1.776}, "bond_order": 0.9, "relaxed_force_constant_N_per_m": 369, "ligand's_intrinsic_charge_e": -0.42}], "angles_degrees": {"H–Ga–H": [130], "H–Ga–O": [114, 116]}, "centre's_charge_e": {"intrinsic": 0.74, "Bader": 1.38}, "dipole_moment_D": 1.1, "highest_filled_level_eV": -7.87, "orbital_gap_eV": 6.62, "zero_point_energy_kJ_per_mol": 219.6, "entropy_at_298_K_J_per_mol_K": 337, "strongest_harmonic_infrared_bands_[cm⁻¹,km/mol]": [[620, 94], [723, 120], [1145, 154], [1994, 117], [2042, 142]], "atoms_Å": "Ga 0.000 0.000 0.000; H -1.206 -0.663 0.714; H 0.627 -0.285 -1.376; C 1.240 0.981 3.239; C 0.402 1.685 2.194; O 0.790 1.318 0.891; H 0.974 1.319 4.243; H 2.300 1.180 3.075; H 1.085 -0.100 3.193; H -0.661 1.471 2.370; H 0.527 2.769 2.284"}}, {"species": "GaH2", "name": "gallium dihydride", "formula": "H2Ga", "spin": "doublet", "⟨S²⟩_in_ωB97M-V": 0.752, "starts_relaxed": {"by the learned potential": 8, "by DFT, until clearly higher": 3}, "in_PBE0-D3(BJ)": {"bonds_to_the_centre": [{"ligand": "H", "count": 2, "distances_Å": {"Ga–H": 1.58}, "bond_order": 0.95, "relaxed_force_constant_N_per_m": 196, "ligand's_intrinsic_charge_e": -0.14}], "angles_degrees": {"H–Ga–H": [121]}, "centre's_charge_e": {"intrinsic": 0.29, "Bader": 0.75}, "centre's_intrinsic_spin_population": 0.84, "dipole_moment_D": 0.19, "highest_filled_level_eV": -5.59, "orbital_gap_eV": 3.2, "zero_point_energy_kJ_per_mol": 26.4, "entropy_at_298_K_J_per_mol_K": 225, "strongest_harmonic_infrared_bands_[cm⁻¹,km/mol]": [[737, 116], [1803, 93], [1872, 370]], "atoms_Å": "Ga 0.000 0.000 0.000; H -1.482 -0.367 0.408; H 0.833 -0.936 -0.963"}}, {"species": "OEt", "name": "ethoxyl radical", "formula": "C2H5O", "smiles": "CC[O]", "spin": "doublet", "⟨S²⟩_in_ωB97M-V": 0.754}], "run_times": ["search over shapes, conformers and spins, with the learned potential OrbMol-v2, 3 runs (3 to 11 atoms): 20 to 56 s each on 4 vCPUs (AMD EPYC, Intel Xeon).", "PBE0-D3(BJ) relaxations and vibrations, in the DFT code, 3 runs (3 to 11 atoms): 45 to 125 s each on 4 vCPUs (AMD EPYC).", "single points in four functionals, with PBE0's charges and bond orders, in the DFT code, 3 runs (3 to 11 atoms): 19 to 63 s each on 4 vCPUs (AMD EPYC).", "CCSD(T) in a triple-zeta basis, and MP2 in a quadruple-zeta one, in the DFT code (11 atoms): 30 s on 16 vCPUs (AMD EPYC).", "CCSD(T) in a triple-zeta basis, and MP2 in a quadruple-zeta one, in the DFT code (3 atoms): 11 s on 4 vCPUs (AMD EPYC).", "CCSD(T) in a triple-zeta basis, and MP2 in a quadruple-zeta one, in the DFT code (8 atoms): 27 s on 8 vCPUs (AMD EPYC).", "PBE0-D3(BJ) single points of the two unrelaxed fragments, in the DFT code (3 atoms): 9 s on 4 vCPUs (AMD EPYC)."]}